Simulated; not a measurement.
{"formula": "Sc11Nb3O24", "space_group": "P1", "property": "point defect", "of": {"defect": "Mg on Sc's site", "site": ["Sc", "1a", 0.3013, 0.6387, 0.8267]}, "method": {"name": "DD-RSH-CAM supercell at one k-point, with the atoms held where r²SCAN left them after a search in PBEsol, and corrected for its size", "program": "VASP 6.6.1, with our DFT code for the band gap and the permittivities, and pydefect 0.10.1 for the correction", "known_error": "Four deep acceptors' levels were 0.4 to 1.2 eV deeper than measured."}, "notes": ["Charges from +1 to −1 were calculated, in a supercell of 228 atoms whose images lie 9.3 Å apart. There, at one mean-value k-point, away from Γ, VASP relaxed eleven defect structures with PBEsol, and then, with r²SCAN, the best at each charge that the defect held. A relaxation stops, often at its first step in the second functional, once it is predicted to gain under 4 meV more in the first or 8 meV in the second, and that gain is counted. One that runs out of steps may have up to 50 meV left. The size correction (after Kumagai and Oba) uses a static permittivity of 24 to 32 by axis. Of three sites it is on the one that is lowest at a charge of −1, by 0.21 and 0.32 eV in PBEsol. Its other charges were started only there, and on another site its levels may differ. Of the 22 sites that Sc has, only three were calculated.", "VASP then ran DD-RSH-CAM on three of the defect's structures and on the perfect cell, with the atoms held. Those are the states that were stable in r²SCAN or might become so, and the hybrid hasn't tested any other charge. The valence-band top is the perfect cell's highest level, moved by r²SCAN's step from its k-point to the true top, and the gap of 5.5 eV is DD-RSH-CAM's by our DFT code. DD-RSH-CAM's share of exact exchange falls from 100% at short range to 21% at long range, which is the inverse of the crystal's electronic permittivity, and is half way between at 0.3 Å. Where a band edge is made of d levels whose shell isn't full, DD-RSH-CAM's gap can be far too wide: by 1 to 3 eV in the monoxides from MnO to NiO (Liu et al., 2020, J. Phys.: Condens. Matter 32, 015502). In our tests it is 0.7 eV too wide in TiO₂, whose shell is empty, and in LiCoO₂, whose cobalt has no moment, it is 6.5 eV where HSE06 gives 4.2.", "The exact exchange is cut off at 8.5 Å, the radius of a sphere of the supercell's volume, but the nearest images lie only 9.3 Å apart. A bond's or an ion's electrons spread over an Å or two, so they partly exchange with their own copies, which lowers the valence band, and can put a level in DD-RSH-CAM too high in the gap by perhaps 0.2 eV.", "The remaining notes are on the crystal's structure and ground state.", "In a wide-gap oxide of Ti, V, Nb, Ta, Mo or W, the gap in r²SCAN is typically 0 to 15% below the measured edge of absorption, by our tests."], "caution": "Some of these results are doubtful; see the notes after them.", "values": {"stable_charges": null, "transition_levels": null}, "structure": {"cell": {"a": 6.071, "b": 6.115, "c": 23.563, "alpha": 92.93, "beta": 92.93, "gamma": 99.26}, "sites": [["Sc", "1a", 0, 0, 0], ["Sc", "1a", 0.0055, 0.8263, 0.1546], ["Sc", "1a", 0.0232, 0.6618, 0.3032], ["Sc", "1a", 0.0427, 0.3941, 0.5692], ["Sc", "1a", 0.0479, 0.1536, 0.8674], ["Sc", "1a", 0.2276, 0.7498, 0.687], ["Sc", "1a", 0.234, 0.5146, 0.9823], ["Sc", "1a", 0.2733, 0.8998, 0.5533], ["Sc", "1a", 0.2733, 0.4138, 0.1175], ["Sc", "1a", 0.3013, 0.6387, 0.8267], ["Sc", "1a", 0.477, 0.0064, 0.9364], ["Sc", "1a", 0.4869, 0.7766, 0.2312], ["Sc", "1a", 0.5118, 0.5088, 0.4986], ["Sc", "1a", 0.5145, 0.1569, 0.8043], ["Sc", "1a", 0.5517, 0.6571, 0.3664], ["Sc", "1a", 0.7315, 0.2608, 0.1857], ["Sc", "1a", 0.7381, 0.0229, 0.4815], ["Sc", "1a", 0.7719, 0.4114, 0.0548], ["Sc", "1a", 0.8048, 0.1451, 0.326], ["Sc", "1a", 0.8108, 0.91, 0.6149], ["Sc", "1a", 0.9805, 0.5099, 0.4354], ["Sc", "1a", 0.9827, 0.2716, 0.7312], ["Nb", "1a", 0.2561, 0.2452, 0.2491], ["Nb", "1a", 0.2724, 0.0849, 0.404], ["Nb", "1a", 0.5113, 0.3189, 0.6517], ["Nb", "1a", 0.5437, 0.8928, 0.0755], ["Nb", "1a", 0.7535, 0.7491, 0.7492], ["Nb", "1a", 0.7675, 0.5817, 0.9041], ["O", "1a", 0.0245, 0.6197, 0.7584], ["O", "1a", 0.0499, 0.5076, 0.8791], ["O", "1a", 0.0536, 0.7042, 0.608], ["O", "1a", 0.0845, 0.3039, 0.0453], ["O", "1a", 0.1282, 0.1694, 0.172], ["O", "1a", 0.1532, 0.1177, 0.3217], ["O", "1a", 0.1628, 0.7614, 0.3865], ["O", "1a", 0.1593, 0.8335, 0.2342], ["O", "1a", 0.1938, 0.6028, 0.5061], ["O", "1a", 0.2252, 0.2024, 0.946], ["O", "1a", 0.2327, 0.407, 0.6796], ["O", "1a", 0.2357, 0.3003, 0.7982], ["O", "1a", 0.2945, 0.865, 0.0103], ["O", "1a", 0.2966, 0.9541, 0.8564], ["O", "1a", 0.3054, 0.7625, 0.1238], ["O", "1a", 0.3386, 0.536, 0.2941], ["O", "1a", 0.3734, 0.4078, 0.4135], ["O", "1a", 0.388, 0.0683, 0.4811], ["O", "1a", 0.4028, 0.0089, 0.6422], ["O", "1a", 0.4027, 0.3687, 0.5769], ["O", "1a", 0.4438, 0.8414, 0.7572], ["O", "1a", 0.4663, 0.6496, 0.9218], ["O", "1a", 0.4731, 0.4564, 0.1962], ["O", "1a", 0.4883, 0.555, 0.0481], ["O", "1a", 0.5304, 0.1952, 0.1043], ["O", "1a", 0.5327, 0.1291, 0.2585], ["O", "1a", 0.5559, 0.0115, 0.3788], ["O", "1a", 0.5919, 0.8156, 0.5481], ["O", "1a", 0.6299, 0.6677, 0.6707], ["O", "1a", 0.6456, 0.3273, 0.7331], ["O", "1a", 0.6525, 0.6142, 0.822], ["O", "1a", 0.6539, 0.2591, 0.8876], ["O", "1a", 0.6823, 0.0989, 0.0081], ["O", "1a", 0.6976, 0.9175, 0.1693], ["O", "1a", 0.7291, 0.71, 0.446], ["O", "1a", 0.7413, 0.8057, 0.296], ["O", "1a", 0.791, 0.3635, 0.505], ["O", "1a", 0.8019, 0.4606, 0.3561], ["O", "1a", 0.8102, 0.2613, 0.632], ["O", "1a", 0.8316, 0.0376, 0.7946], ["O", "1a", 0.852, 0.8461, 0.0719], ["O", "1a", 0.8632, 0.9067, 0.9145], ["O", "1a", 0.8897, 0.568, 0.9808], ["O", "1a", 0.9134, 0.488, 0.1365], ["O", "1a", 0.9455, 0.3479, 0.2563], ["O", "1a", 0.9725, 0.1528, 0.421], ["O", "1a", 0.9734, 0.9499, 0.6994], ["O", "1a", 0.998, 0.0534, 0.5482]], "relaxed_in": "r²SCAN", "starting_structure": "a calculated one from the Materials Project"}, "ground_state": {"method": "r²SCAN", "program": "our DFT code", "energy_above_hull_meV_per_atom": 12, "magnetic_order": "none"}, "notes_on_the_results": {"notes": ["Its levels in DD-RSH-CAM aren't settled, since the exact exchange reaches too far for a supercell of this shape.", "Counting from the valence-band top, the study from r²SCAN's energies, in HSE06's gap of 4.5 eV, has (+1/−1) at 0.80 eV. That puts (+1/−1) 3.73 eV below HSE06's conduction-band bottom.", "These further numbers aren't settled. By DD-RSH-CAM's own states, at +1, 0 and −1, the metastable (0/−1) lies 1.36 eV above the valence-band top, and (+1/−1) lies 1.69 eV above the valence-band top.", "Another form of this crystal is 4 meV per atom lower, so this one may be unstable to a distortion that this supercell can't hold."]}, "run_times": {"this_property": ["Our DFT code, r²SCAN DFPT permittivity and Born charges with their ground state (76 atoms, 16 k-points, further k-points of its own for the field's response): 2.3 min on 16 vCPUs (Intel Xeon).", "Our DFT code, RPA@r²SCAN dielectric matrix at one q-point with its ground state (76 atoms, 2 k-points, 3,590 empty bands, 100 eV screening cutoff): 17 min on 16 vCPUs (Intel Xeon).", "Our DFT code, DD-RSH-CAM single point (76 atoms, 9 k-points): 8.7 min on 32 vCPUs (Intel Xeon).", "Our DFT code, DD-RSH-CAM's screened stand-in single point with band energies (76 atoms, 9 k-points, bands at 4 k-points): 20 min on 32 vCPUs (Intel Xeon).", "Our DFT code, r²SCAN single point (76 atoms, 16 k-points): 23 s on 16 vCPUs (AMD EPYC).", "Our DFT code, HSE06 single point with band energies (76 atoms, 9 k-points, bands at 4 k-points): 12 min on 32 vCPUs (AMD EPYC).", "Our DFT code, r²SCAN single point with band energies (76 atoms, 30 k-points, bands at 4 k-points): 50 s on 16 vCPUs (AMD EPYC).", "Our DFT code, r²SCAN DFPT Γ-point phonons, permittivity and Born charges with their ground state (76 atoms, 16 k-points, further k-points of its own for the field's response): 90 min on 16 vCPUs (AMD EPYC).", "pydefect, finite-size charge corrections, 22 runs: 3 to 11 s each on 4 vCPUs, summing to 1.8 min.", "Its runs, timed or not, include those on the perfect crystal, and the semilocal search for the defect's structures."]}}